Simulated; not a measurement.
{"formula": "PbBi2Ta2O9", "space_group": "Cmcm", "property": "relaxed structure and formation energy", "method": {"name": "r²SCAN", "program": "dft", "known_error": "On oxides and halides in our tests, it missed measured formation enthalpies by 0.07 eV per atom and volumes by 1% on average. Its competing phases and elements may have used one too. Put on one zero, their energies agreed within 0.13 meV per atom in nine of ten, but about one magnetic run in fifty ended in another state."}, "notes": ["A learned potential took the relaxation's first steps, and DFT finished it. No distortion of lower symmetry was looked for, except any that an order of spins or orbitals brings, so the crystal may be unstable against one.", "The values with spin–orbit coupling rest on a further run, with no atom moved. All the others leave it out. In our tests on four compounds of Pb, formation energies lay 0.12 eV per atom below measured enthalpies on average without the coupling, and 0.03 below with it.", "The hull is built from a list of measured and predicted phases of these elements, in the same method. Most of those were relaxed by a learned potential and then loosely by DFT, which in a few left the potential's cell as it was.", "In our tests the cohesive energies of 22 transition metals missed by 0.4 eV per atom on average, and a compound carries its elements' errors in proportion.", "Without spin–orbit coupling, which lowers free atoms of Tl, Pb, Bi and Po, the cohesive energy is too high.", "A label such as O1 counts that element's sites, in the structure's order.", "The formation energy is relative to fcc Pb, rhombohedral Bi, bcc Ta and O₂ molecules."], "values": {"formation_energy_eV_per_atom": -2.256, "energy_above_hull_meV_per_atom": 12, "cohesive_energy_eV_per_atom": 5.75, "band_gap_eV": 2.42, "gap_is_direct": false, "least_direct_gap_eV": 2.84, "density_g_per_cm3": 9.74, "volume_Å3_per_atom": 13.77, "magnetic_order": "none", "formation_energy_with_spin_orbit_eV_per_atom": -2.161, "band_gap_with_spin_orbit_eV": 2.33, "least_direct_gap_with_spin_orbit_eV": 2.78, "dimensions_of_bonding": 3, "is_polar": false, "nearest_neighbours_Å": {"Ta–O": 1.87, "Bi–O": 2.21, "Pb–O": 2.53}, "neighbours": {"Pb": "12 O at 2.53 to 3.03 Å [PbO₁₂ cuboctahedron]", "Bi": "7 O (5 at 2.21 to 2.45 and 2 at 2.97 Å) [4 more O at 3.53 to 3.58 Å]", "Ta": "6 O at 1.87 to 2.15 Å [TaO₆ octahedron, uneven bonds, angles 83 to 97°]", "O1": "2 Ta at 2.15 Å (167° apart) and 4 Pb (1 at 2.53, 2 at 2.79 and 1 at 3.03 Å)", "O2 and O4": "2 Ta at 1.97 to 2.00 Å (157 to 177° apart) and 2 Pb at 2.63 to 2.94 Å", "O3": "4 Bi (2 at 2.21 and 2 at 2.45 Å)", "O5": "1 Ta at 1.87 Å and 3 Bi (1 at 2.38 and 2 at 2.97 Å)"}, "shortest_distances_of_other_pairs_Å": {"Pb–Ta": 3.5, "Bi–Bi": 3.63, "Bi–Ta": 3.84, "Ta–Ta": 3.92, "Pb–Pb": 3.92}, "lowest_mixture_of_other_formulas": [{"formula": "Bi4Ta2O11", "space_group": "P-1", "share_of_atoms": 0.434, "formation_energy_eV_per_atom": -2.099, "structure_is_from": "the Materials Project"}, {"formula": "Pb14Ta10O39", "space_group": "Amm2", "share_of_atoms": 0.321, "formation_energy_eV_per_atom": -2.374, "structure_is_by_analogy": true}, {"formula": "BiTaO4", "space_group": "Pnna", "share_of_atoms": 0.245, "formation_energy_eV_per_atom": -2.427, "structure_is_from": "the Materials Project"}], "energy_above_that_mixture_meV_per_atom": 12}, "structure": {"cell": {"a": 24.987, "b": 5.56, "c": 5.551}, "sites": [["Pb", "4c", 0, 0.2487, 0.25], ["Bi", "8g", 0.2004, 0.2902, 0.25], ["Ta", "8g", 0.0855, 0.7484, 0.25], ["O", "4c", 0, 0.7938, 0.25], ["O", "8e", 0.0876, 0, 0], ["O", "8e", 0.2493, 0, 0], ["O", "8e", 0.4304, 0, 0], ["O", "8g", 0.1587, 0.6751, 0.25]], "relaxed_in": "r²SCAN", "before_relaxation": {"source": "a calculated one from the Materials Cloud three-dimensional crystals database, as copied in the data set Massive Atomic Diversity", "space_group": "Cmcm", "cell": {"a": 24.799, "b": 5.562, "c": 5.533}, "sites": [["Pb", "4c", 0, 0.2488, 0.25], ["Bi", "8g", 0.2003, 0.2875, 0.25], ["Ta", "8g", 0.0855, 0.7486, 0.25], ["O", "4c", 0, 0.7946, 0.25], ["O", "8e", 0.088, 0, 0], ["O", "8e", 0.248, 0, 0], ["O", "8e", 0.4304, 0, 0], ["O", "8g", 0.1595, 0.6755, 0.25]]}}, "notes_on_the_results": {"notes": ["Through its 12 O, Pb shares faces with 4 Pb and 8 Ta, and corners with 4 Pb. Through its 7 O, Bi shares faces with 2 Bi, edges with 4 Bi, and corners with 4 Bi and 3 Ta. Through its 6 O, Ta shares faces with 4 Pb, and corners with 3 Bi and 5 Ta (Ta–O–Ta 157 to 177°).", "Another structure of this formula, one built by analogy with a form of PbBi₂Nb₂O₉, in space group Cmc2_1, lies 6 meV per atom below the crystal. That structure has a formation energy of −2.261 eV per atom and 14.0 Å³ per atom, and is listed with 28 atoms in its primitive cell. On its own mesh of k-points, that structure's gap is 2.8 eV in r²SCAN.", "No moments survive from a start with parallel spins.", "The band gap is indirect, from the zone-boundary point k = (0.5, 0.5, 0.5) to the zone-boundary point k = (1, 0, 0). The least direct gap lies at Γ. Here k is in the reciprocal axes of the conventional cell.", "Without spin–orbit coupling, a wide gap in r²SCAN of an oxide of Bi is typically within about 10% of the measured edge of absorption."]}, "run_times": {"relaxation_and_ground_state": ["The learned potential PET-MAD, first guess at the structure, which DFT may not use (28 atoms): 16 s on 4 vCPUs (AMD EPYC).", "r²SCAN single point, 2 runs (28 atoms): 11 s (24 k-points) and 30 s (32 k-points, spin-polarised) on 4 vCPUs (AMD EPYC).", "r²SCAN single point (28 atoms, 100 k-points): 11 s on 16 vCPUs (AMD EPYC).", "r²SCAN relaxation (28 atoms, 32 k-points, 9 steps): 16 s on 16 vCPUs (AMD EPYC).", "r²SCAN single point with band energies, 2 runs (28 atoms, 32 k-points): 12 s (bands at 20 k-points) and 14 s (bands at 45 k-points) on 16 vCPUs (AMD EPYC).", "r²SCAN+SOC single point with band energies (28 atoms, 24 k-points, bands at 12 k-points): 23 s on 16 vCPUs (AMD EPYC).", "Together these used 24 vCPU-minutes."]}}